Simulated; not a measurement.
{"step": "Mo(CH2CHCH)* → Mo* + CH2CHCH*", "face": "Mo(110)", "about": "Part of a network of reactions for the thermal atomic layer deposition of Mo on itself. The slab was cut from the crystal at rev-vdW-DF2's lattice (a = 3.149 Å), and is 6.7 Å thick, with its lowest 50% of atoms held. In rev-vdW-DF2's tests of this slab with Cl, CO and an adatom, a finer k-mesh than the energies' moved an energy of adsorption by up to 0.03 eV (1.5%), a wider cell (where the site was the same) by 0.02 eV (0.8%), and more held layers by 0.02 eV (0.9%), where the percentages are of those energies' mean size. ", "method": "Plane-wave PAW DFT in our DFT code. rev-vdW-DF2 made the structures and vibrations, from starts that learned potentials proposed, and r²SCAN+rVV10, optB88-vdW and RPBE are single points on those structures. optB88-vdW is close kin to rev-vdW-DF2, so their agreement shows little, and RPBE has no dispersion, so it binds large fragments too weakly. A star marks what is adsorbed. Each fragment is alone in its cell on a clean face, where a film that grows is crowded and rough. Energies are electronic, with no zero-point energy unless they say so. The slab is Mo64, with its lowest 32 atoms held, in a cell of 1.12 nm² by 22.5 Å, with a dipole correction. Its k-mesh is 2×2 shifted for structures and 3×3 for energies, which are extrapolated from a Gaussian smearing of 0.2 eV. Each energy had a search for lower electronic states. rev-vdW-DF2's also tested for a magnet, and the other methods have spin only where it found one. Wavenumbers are with the slab held still, so by the reduced mass the stretch of a bond to one of its atoms is too low, by up to about half where that atom is much the lighter. Reactants and products are each at their lowest found, and apart, from runs that aren't among those timed here. Atoms count as bonded within 1.22 times the sum of their covalent radii plus 0.1 Å, and hollows of different stacking aren't told apart.", "search": "The learned potential PET-MAD began 32 scans, and refined the lowest, which it also tried at 24 other places. Another learned potential climbed from 32 copies of the lowest tops. DFT tried 2 of the lowest paths, and a lower one may exist. Moves between sites and conformers are taken to be faster than the step. One calculator jumped between all these structures, which is the likely cause of any warning on its trajectory's energy.", "known_errors": ["Against 15 barriers of small molecules on Ru, Rh, Ir and NiAl, derived from measurements (three are those of functionals that match molecular beams, one of them RPBE), the mean absolute error was 0.41 eV (46% of the mean size) in rev-vdW-DF2, 0.50 (55%) in r²SCAN+rVV10, 0.35 (39%) in optB88-vdW and 0.16 (18%) in RPBE. On average rev-vdW-DF2 put the 7 from the gas 0.56 eV (77%) too low, the 5 splittings on the surface 0.29 eV (31%) too low and the 3 recombinations 0.28 eV (22%) too high. In rev-vdW-DF2, 29 differences between them of over 0.2 eV (0.87 on average) were 58% off, and 86% had the right sign. So rev-vdW-DF2 missed our pass mark (0.2 eV and 25%, with differences under 50% off and 85% right in sign). RPBE met it. Trends between faces are barely tested. No measured case had a halogen, a precursor or a large ligand, or was on Mo or a silicide.", "In all 26 whole reactions that were checked against tabulated enthalpies (of metal halides, carbonyls and RuO₄), all four methods put the way from the gaseous precursor to the film too far uphill, by a mean 1.6 to 1.9 eV a molecule (47% to 57% of the mean size). Their spread doesn't show this error, and how it's shared among the steps is unknown.", "A random 162 steps were searched again on PET-MAD alone, about three times as hard and from another seed. In rev-vdW-DF2 its top was over 0.1 eV lower (about 14% of a typical barrier) in 24, and that much higher in 11. Only 10 of the lower ones were converged saddles that lead to the products, and those were at most 0.5 eV lower.", "As a test of the program alone, VASP made r²SCAN+rVV10 single points on the same structures for 1099 steps of smaller fragments without spin. Its barriers differed from our DFT code's by a mean 0.004 eV (0.6% of their mean size), and by at most 0.03."], "outcome": "The top is a saddle that was converged on DFT's forces, with a negative curvature along its mode. DFT relaxations from its two sides gave the structures before and after it. Those could stop at 0.05 eV/Å, so either may be a shelf and no true minimum.", "top_above_the_reactants_eV": {"rev-vdW-DF2": 0.36, "r²SCAN+rVV10": 0.38, "optB88-vdW": 0.31, "RPBE": 0.31, "range": "0.07 eV, 21% of their mean size (0.07 eV without RPBE)"}, "reaction_energy_eV": {"rev-vdW-DF2": -0.27, "r²SCAN+rVV10": -0.26, "optB88-vdW": -0.29, "RPBE": -0.3, "range": "0.04 eV, 14% of their mean size (0.03 eV without RPBE)", "signs": "agree"}, "rates": {"about": "By transition-state theory, at kT/h over the highest in free energy of the top and the two sides, with no tunnelling, diffusion or count of equivalent paths. Where two fragments meet, a constant is per site, and is to be multiplied by both coverages. The adsorbate's atoms vibrate harmonically on a rigid slab, with imaginary modes and those under 50 cm⁻¹ raised to that, which understates the entropy of what is loosely bound.", "°C": [200, 300, 400], "forward": {"rev-vdW-DF2_zero_point_change_to_the_top_eV": 0.01, "rev-vdW-DF2_prefactor_over_the_top_at_300_°C_per_s": "1.9e+12", "log10_rate_constant_per_s": {"rev-vdW-DF2": [8.4, 9.1, 9.5], "r²SCAN+rVV10": [8.1, 8.9, 9.4], "optB88-vdW": [8.8, 9.4, 9.9], "RPBE": [8.9, 9.5, 9.9], "range": [0.8, 0.6, 0.5], "range_without_RPBE": [0.7, 0.5, 0.5]}}, "backward": {"rev-vdW-DF2_zero_point_change_to_the_top_eV": 0.0, "rev-vdW-DF2_prefactor_over_the_top_at_300_°C_per_s": "1.9e+12", "log10_rate_constant_per_s": {"rev-vdW-DF2": [5.6, 6.8, 7.6], "r²SCAN+rVV10": [5.4, 6.6, 7.5], "optB88-vdW": [5.9, 7.0, 7.8], "RPBE": [5.7, 6.9, 7.7], "range": [0.5, 0.4, 0.3], "range_without_RPBE": [0.5, 0.4, 0.3]}}}, "in_rev-vdW-DF2": {"apart": {"Mo(CH2CHCH)*": "Mo to 4 Mo; C to 3 Mo; H to 1 Mo (×2); C to 1 Mo; C to 2 Mo", "Mo*": "Mo to 4 Mo", "CH2CHCH*": "C to 3 Mo; H to 1 Mo (×2); C to 1 Mo; C to 2 Mo"}, "along_the_path": {"before": {"eV_against_the_top_on_the_structures_mesh": -0.37, "parting_Mo1–C2_Å": 2.41, "bonded": "Mo to 4 Mo; C to 3 Mo; C to 1 Mo; C to 2 Mo; H to 1 Mo"}, "top": {"eV_against_the_top_on_the_structures_mesh": 0.0, "parting_Mo1–C2_Å": 3.46, "bonded": "Mo to 4 Mo; C to 3 Mo; H to 1 Mo (×2); C to 1 Mo; C to 2 Mo"}, "after": {"eV_against_the_top_on_the_structures_mesh": -0.61, "parting_Mo1–C2_Å": 4.83, "bonded": "Mo to 4 Mo; C to 3 Mo; H to 1 Mo (×2); C to 1 Mo; C to 2 Mo"}}, "at_the_top": {"bonds_to_the_slab_Å": {"Mo1–Mo(s)": [2.33, 2.36, 2.96, 3.13], "C2–Mo(s)": [2.16, 2.33, 2.36], "H3–Mo(s)": [2.16], "C4–Mo(s)": [2.25], "C6–Mo(s)": [2.35, 2.36], "H8–Mo(s)": [2.1]}, "own_bonds_Å": {"C2–H3": 1.14, "C2–C4": 1.43, "C4–H5": 1.1, "C4–C6": 1.45, "C6–H7": 1.1, "C6–H8": 1.15}, "bader_charge_e": -1.12, "bader_charges_e": {"Mo1": -0.04, "C2": -0.61, "H3": -0.03, "C4": -0.14, "H5": 0.04, "C6": -0.35, "H7": 0.03, "H8": -0.01}, "work_function_eV": {"clean": 4.84, "with_it": 4.19}, "d_band_centre_of_the_bonded_atoms_when_clean_eV": -0.21, "largest_move_of_a_slab_atom_Å": 0.18, "wavenumbers_cm-1": "60i 123 178 204 233 279 354 401 429 556 705 733 820 971 1013 1060 1168 1215 1321 1343 2448 2574 3004 3026", "structure_Å": "Mo1 0.00 0.00 1.82; C2 3.43 0.40 1.63; H3 3.39 -0.63 2.11; C4 4.42 1.19 2.31; H5 5.07 0.72 3.06; C6 4.63 2.59 2.00; H7 5.43 3.06 2.58; H8 3.66 3.21 2.05; Mo(s) -2.26 -1.31 0.09; Mo(s) -0.56 1.33 -0.01; Mo(s) 0.43 -1.43 0.00; Mo(s) 2.11 1.20 0.13; Mo(s) 3.22 -1.35 0.07; Mo(s) 5.03 1.20 0.15; Mo(s) 3.96 3.75 0.05"}}, "run_times": ["a search for a fragment's poses with the learned potential PET-MAD (72 atoms): 367 s on 16 vCPUs (AMD EPYC).", "a search for a step's saddles with the learned potential PET-MAD (72 atoms): 740 s on 16 vCPUs (AMD EPYC).", "rev-vdW-DF2 search for a saddle and its ends in our DFT code, with the learned potential PET-MAD choosing the steps, 2 runs (72 atoms): 582 to 701 s each on 16 vCPUs (AMD EPYC).", "rev-vdW-DF2 relaxation of a slab in our DFT code (64 atoms): 29 s on 16 vCPUs (AMD EPYC).", "rev-vdW-DF2 single point on a slab in our DFT code, with a search for lower electronic states, 3 runs (64 to 72 atoms): 19 to 365 s each on 16 vCPUs (AMD EPYC).", "r²SCAN+rVV10 single point on a slab in our DFT code, with a search for lower electronic states, 2 runs (64 to 72 atoms): 123 to 233 s each on 16 vCPUs (AMD EPYC).", "optB88-vdW single point on a slab in our DFT code, with a search for lower electronic states, 2 runs (64 to 72 atoms): 37 to 60 s each on 16 vCPUs (AMD EPYC).", "RPBE single point on a slab in our DFT code, with a search for lower electronic states, 2 runs (64 to 72 atoms): 32 to 78 s each on 16 vCPUs (AMD EPYC).", "searches for saddles and their ends with a learned potential, and not DFT (72 atoms): 15 s on one shared H100.", "rev-vdW-DF2 force constants of an adsorbate by finite differences in our DFT code, 2 runs (72 atoms): 374 to 412 s each on 16 vCPUs (AMD EPYC)."]}